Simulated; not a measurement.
{"formula": "ScIr", "space_group": "Pm-3m", "property": "a structure, formation energy and energy above competing phases from up to four learned potentials", "method": {"name": "a look by learned potentials, starting from the crystal as relaxed in r²SCAN", "program": "UPET 0.3.1; MACE 0.3.16; ASE 3.30", "run_in": "the learned potential PET-MAD", "as_run": ["Learned potentials relaxed the crystal again, with its symmetry kept, so the structure and all values here come from their relaxations and not from DFT's. They give no moments and no gap. This is PET-MAD's structure."], "in_general": "Up to four learned potentials, and not DFT, relax the crystal, its elements and its likeliest competing phases: PET-MAD 1.6 and PET-OMATPES, which learned r²SCAN, and PET-OMat and MACE-MPA-0, which learned PBE. The first that suits it gives the values. None has dispersion or tells magnetic orders apart. For nine in ten dense, nonmagnetic crystals, volume was within 1% of r²SCAN's, and energy above competing phases within 25 meV per atom. ASE relaxes each structure, and our own scripts compare their energies. A gas is taken as a solid, with a fixed correction to r²SCAN's gas in the potentials that learned that functional."}, "notes": ["potential | learned from | space group | volume (Å³ per atom) | formation energy (eV per atom) | height above the lowest mixture (meV per atom)", "Fixed settings of the potentials' relaxations of a crystal and its competing phases, unless a run says otherwise: BFGS moves the atoms and the cell together, in steps of up to 0.15 Å, until the forces are under 0.003 eV/Å or ten energies in a row lie within 0.04 meV per atom. It stops after 300 steps, or fewer in a cell of over 20 atoms, and has then settled only if its energy moved by under 2 meV per atom in the last fifth of those steps."], "values": {"volume_in_a_learned_potential_at_its_own_relaxed_structure_in_Å³_per_atom": 16.59, "formation_energy_in_a_learned_potential_at_its_own_relaxed_structures_in_eV_per_atom": -1.132, "energy_above_competing_phases_in_a_learned_potential_at_its_own_relaxed_structures_in_meV_per_atom": -124}, "structure": {"cell": {"a": 3.212}, "sites": [["Sc", "1a", 0, 0, 0], ["Ir", "1b", 0.5, 0.5, 0.5]], "relaxed_in": "r²SCAN", "starting_structure": "a measured one from the Crystallography Open Database"}, "notes_on_the_results": {"notes": ["Learned potentials relaxed the crystal again, with its symmetry kept, so the structure and all values here come from their relaxations and not from DFT's. They give no moments and no gap. This is PET-MAD's structure.", "Relaxed ScIr: space group Pm-3m, 2 atoms in the primitive cell, 16.59 Å³ per atom, 11.87 g/cm³", "{\"group\": \"Pm-3m\", \"cell\": {\"a\": 3.213}, \"sites\": [[\"Sc\", \"1a\", 0, 0, 0], [\"Ir\", \"1b\", 0.5, 0.5, 0.5]]}", "Neighbours: Sc has 8 Ir at 2.78 Å and 6 Sc at 3.21 Å. Ir has 8 Sc at 2.78 Å and 6 Ir at 3.21 Å.", "PET-MAD | r²SCAN | Pm-3m | 16.59 | −1.132 | −124", "PET-OMATPES | r²SCAN | Pm-3m | 16.66 | −1.146 | −135", "PET-OMat | PBE | Pm-3m | 16.84 | −1.019 | −107", "MACE-MPA-0 | PBE | Pm-3m | 16.78 | −1.017 | −108", "Each potential's energies are on its own scale. It relaxed the elements too, and the listed phases that were likeliest to compete: 3 compounds of other formulas. In PET-MAD the energy above these competing phases is −124 meV per atom, which is the height above the mixture.", "In each potential, the lowest mixture is 79% Sc₆Ir₅ (from Alexandria, space group Immm) and 21% ScIr₂ (from OQMD, space group P6_3/mmc), by atoms.", "Relaxing the crystal took 2 steps in PET-MAD, 2 steps in PET-OMATPES (from PET-MAD's result), 2 steps in PET-OMat and 2 steps in MACE-MPA-0."]}, "run_times": {"this_calculation": ["The learned potentials MACE-MPA-0, PET-MAD, PET-OMat and PET-OMATPES, relaxation in each, 8 runs: from 7 s to 26 s (both of those: 2 atoms) on 4 vCPUs (AMD EPYC), summing to 2.1 min."]}}